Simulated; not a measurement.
{"formula": "Cu3P4S3Br3", "space_group": "Pnma", "property": "point defect", "of": {"defect": "P vacancy", "site": ["P", "4c", 0.3508, 0.25, 0.5622]}, "method": {"name": "r²SCAN supercell at one k-point, searched from several starting structures in PBEsol, corrected for its size, and set against HSE06's band edges", "program": "VASP 6.6.1, with our DFT code for the band edges and the permittivity, and pydefect 0.10.1 for the correction"}, "notes": ["The remaining notes are on the crystal's structure and ground state.", "r²SCAN binds monovalent Cu in halides too weakly against divalent Cu and the metal, by 0.3 to 0.5 eV for each Cu atom in our tests against measurement. So it makes the real CuCl, CuBr and CuI unstable, and halides with less Cu too stable.", "r²SCAN puts Cu's and Ag's filled d levels too high, so such a compound's gap is typically 0.6 to 1.1 eV too narrow, and can close."], "caution": "Some of these results are doubtful; see the notes after them.", "structure": {"cell": {"a": 18.899, "b": 9.852, "c": 6.611}, "sites": [["Cu", "4c", 0.1335, 0.25, -0.0224], ["Cu", "8d", 0.1843, 0.0172, 0.4688], ["P", "4c", 0.0232, 0.25, 0.8982], ["P", "4c", 0.3508, 0.25, 0.5622], ["P", "8d", 0.1147, 0.6345, 0.3373], ["S", "4c", 0.4415, 0.25, 0.3818], ["S", "8d", 0.0086, 0.5856, 0.2837], ["Br", "4c", 0.1566, 0.25, 0.3414], ["Br", "8d", 0.1959, 0.0488, 0.836]], "relaxed_in": "r²SCAN", "starting_structure": "a calculated one from the Materials Project"}, "values": {"host_band_gap_eV": 2.71, "stable_charges": [0, -1], "further_charges_may_be_stable": true, "transition_levels": [{"charges": "0/-1", "above_valence_band_eV": null, "below_conduction_band_eV": null}], "formation_energy_with_fermi_level_at_valence_band_top_eV": {"0": null, "-1": 2.45}, "formation_energy_with_fermi_level_in_mid_gap_eV": 1.09, "growth_for_these_energies": {"chemical_potentials_from_elements_at_0_K_eV": {"P": -0.12}, "in_equilibrium_with": ["the phases into which the crystal would decompose, in its place", "solid Cu₃Br₄ from OQMD", "solid Cu₂P₇ from the Materials Project", "solid Cu₃PS₄ from the Materials Project", "solid Cu₇P₁₂S₉Br₇ from OQMD"]}}, "ground_state": {"method": "r²SCAN", "program": "our DFT code", "energy_above_hull_meV_per_atom": 14, "magnetic_order": "none"}, "notes_on_the_results": {"notes": ["Charges from +3 to −3 were calculated, in a supercell of 104 atoms whose images lie 11.9 Å apart. There, at one mean-value k-point, away from Γ, VASP relaxed 14 defect structures with PBEsol, and then, with r²SCAN, the best at each charge that the defect held. A relaxation stops, often at its first step in the second functional, once it is predicted to gain under 4 meV more in the first or 8 meV in the second, and that gain is counted. One that runs out of steps may have up to 50 meV left. The size correction (after Kumagai and Oba) uses a static permittivity of 5.8 to 7.4 by axis. Of three sites it is on the one that is lowest at a charge of +1, by 0.14 and 1.61 eV in PBEsol. Its other charges were started only there, and on another site its levels may differ.", "Aligned by the mean electrostatic potential, HSE06's valence-band top lies 0.71 eV below r²SCAN's, and its conduction-band bottom 0.27 eV above r²SCAN's, whose gap is 1.73 eV with the supercell's settings. Unless it is said below, a deep level stays put while those edges move, so its depth changes by that edge's shift.", "The level (0/−1) isn't settled: at a charge of 0, no state was found that holds its hole, but with a calculated band mass of 1.1 free-electron masses that would be bound too tightly for a hydrogen-like model. It isn't known whether the defect can turn positive.", "At a charge of −1, its nearest S (at first 2.09 Å away) moves about 0.4 Å outwards, and its 2 nearest P (at first 2.24 Å away) move about 0.15 Å outwards.", "By these energies the crystal can't form from Br₂ at 1000 K and 1 bar (−1.08 eV for Br), so, of the growths that its competing phases allow, the one that needs the least of that gas is taken, whether or not it is the best. These energies put the crystal 14 meV per atom above its competing phases of other formulas, which is within the functional's error, so it is taken as level with them, which narrows the chemical potentials' range or fixes them.", "These further numbers aren't settled. With a calculated band mass of 1.1 free-electron masses, a hydrogen-like model would bind the hole at a charge of 0 by roughly 0.32 eV, though it doesn't hold for so tight an orbit.", "A separate search, for the crystal's doping limits, found this defect lower, with a formation energy at the valence-band top of 7.46 eV at a charge of −3, though perhaps on another site. So a stable charge or a level may be missing or wrong here.", "These numbers aren't settled, and are only for information. With the Fermi level at the valence-band top, the formation energy came out at 2.20 eV or less at a charge of 0. A bound isn't a run's energy, but that of the next charge with a weakly bound carrier added.", "With the Fermi level less than 0.26 eV below the conduction-band bottom its energy is below zero, so it would form until it had pushed the Fermi level back.", "HSE06 often makes so wide a gap too narrow, by a few tenths of an eV or, in the widest, by over 2 eV, so levels may lie further from one edge or both than is given, and one just inside the true gap may be missed. The edges' error also passes into the formation energies of charged states, and of those with a shallow or localised carrier."], "on_the_method": {"known_error": "This sort of defect wasn't checked systematically, but donors' levels deeper than 0.1 eV were 0.4 eV from measured ones on average, and anion vacancies' 0.6 eV; formation energies were 0.5 eV off for Schottky and Frenkel pairs, nearly all in halides, and a like calculation of neutral oxygen vacancies was 0.8 eV off."}}, "run_times": {"this_property": ["Our DFT code, r²SCAN single point (52 atoms, 8 k-points): 27 s on 4 vCPUs (AMD EPYC).", "Our DFT code, HSE06 single point with band energies (52 atoms, 4 k-points, bands at 1 k-point): 3.5 min on 32 vCPUs (AMD EPYC).", "Our DFT code, r²SCAN single point with band energies (52 atoms, 30 k-points, bands at 4 k-points): 26 s on 16 vCPUs (AMD EPYC).", "Our DFT code, r²SCAN DFPT Γ-point phonons, permittivity and Born charges with their ground state (52 atoms, 12 k-points, further k-points of its own for the field's response): 5.8 min on 16 vCPUs (AMD EPYC).", "pydefect, finite-size charge corrections, 13 runs: 2 to 4 s each on 4 vCPUs (AMD EPYC), summing to 38 s.", "Its runs, timed or not, include those on the perfect crystal, and any on an element, but not those behind its hull of competing phases."]}}